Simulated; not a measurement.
{"formula": "InSbO4", "space_group": "P2_1/c", "property": "elastic stiffness", "method": {"name": "r²SCAN, from the stresses under strains of about 1% with the atoms relaxed, at 0 K", "program": "dft", "known_error": "In our tests of r²SCAN on semiconductors and insulators without moments, the bulk modulus was typically 6% from the measured one (167 crystals), and the shear modulus 4%, mostly too high (57)."}, "notes": ["The constants are the independent ones, in Voigt's notation, with x along a and y in the plane of a and b.", "The first three moduli are a polycrystal's, as Hill's means of Reuss's and Voigt's bounds, and they give the sound speeds and the Debye temperature. The hydrostatic bulk modulus is a single crystal's, in the limit of zero pressure. The minimum conductivity is Cahill's estimate of what vibrations alone would carry in the same solid fully disordered, at high temperature, and isn't the crystal's.", "An elastically stable crystal can still have unstable vibrations.", "The values leave out spin–orbit coupling.", "The remaining notes are on the crystal's structure and ground state.", "The gap of an oxide of Zn, Cd, In or tetravalent Sn in r²SCAN is often half the real one."], "values": {"bulk_modulus_GPa": 190, "shear_modulus_GPa": 90.7, "young_modulus_GPa": 235, "poisson_ratio": 0.29, "elastically_stable": true, "elastic_constants_GPa": {"C11": 272, "C12": 149, "C13": 141, "C22": 239, "C23": 152, "C33": 357, "C44": 128, "C55": 92.9, "C66": 152, "C15": 43.6, "C25": -9.0, "C35": 37.4, "C46": -47.7}, "density_g_per_cm3": 6.81, "hydrostatic_bulk_modulus_GPa": 185, "bulk_modulus_bounds_GPa": [185, 194], "shear_modulus_bounds_GPa": [78.3, 103], "universal_anisotropy_index": 1.6, "bulk_over_shear_modulus": 2.09, "young_moduli_along_x_y_z_GPa": [151, 123, 237], "linear_compressibilities_along_x_y_z_per_TPa": [2.15, 2.01, 1.24], "longitudinal_sound_speed_km_per_s": 6.76, "transverse_sound_speed_km_per_s": 3.65, "mean_sound_speed_km_per_s": 4.07, "debye_temperature_K": 526, "minimum_lattice_thermal_conductivity_W_per_m_K": 1.5}, "measured": ["Measured on InSbO4 (monoclinic): density 6.89 g/cm³.", "Measured on InSbO4 (tetragonal, P42/mnm): density 6.89 g/cm³ (calculated from lattice parameters)."], "structure": {"cell": {"a": 5.754, "b": 4.802, "c": 5.691, "beta": 111.22}, "sites": [["In", "2a", 0, 0, 0], ["Sb", "2d", 0.5, 0, 0.5], ["O", "4e", 0.1712, 0.1714, 0.3686], ["O", "4e", 0.3631, 0.7141, 0.6737]], "relaxed_in": "r²SCAN", "starting_structure": "a calculated one from the Alexandria database"}, "ground_state": {"method": "r²SCAN", "program": "dft", "energy_above_hull_meV_per_atom": 0, "magnetic_order": "none"}, "run_times": {"this_property": ["r²SCAN relaxation in a fixed cell for the elastic constants, 9 runs (12 atoms, 120 k-points): from 6 s (1 step) to 13 s (4 steps) on 16 vCPUs (AMD EPYC), summing to 91 s."]}}